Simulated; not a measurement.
{"formula": "SrZr4(PO4)6", "space_group": "R-3", "property": "point defect", "of": {"defect": "Zr on Sr's site"}, "method": {"name": "DD-RSH-CAM supercell at one k-point, with the atoms held where r²SCAN left them after a search in PBEsol, and corrected for its size", "program": "VASP 6.6.1, with our DFT code for the band gap and the permittivities, and pydefect 0.10.1 for the correction"}, "notes": ["Charges from +2 to −2 were calculated, in a supercell of 105 atoms whose images lie 9.3 Å apart. There, at one mean-value k-point, away from Γ, VASP relaxed 19 defect structures with PBEsol, and then, with r²SCAN, the best at each charge that the defect held. A relaxation stops, often at its first step in the second functional, once it is predicted to gain under 4 meV more in the first or 8 meV in the second, and that gain is counted. One that runs out of steps may have up to 50 meV left. The size correction (after Kumagai and Oba) uses a static permittivity of 8.9 to 11.9 by axis.", "VASP then ran DD-RSH-CAM on four of the defect's structures and on the perfect cell, with the atoms held. Those are the states that were stable in r²SCAN or might become so, with any other spin that lay lowest in PBEsol but that neither of the two could hold, and the hybrid hasn't tested any other charge. The valence-band top is the perfect cell's highest level, moved by r²SCAN's step from its k-point to the true top, and the gap of 9.0 eV is DD-RSH-CAM's by our DFT code. DD-RSH-CAM's share of exact exchange falls from 100% at short range to 35% at long range, which is the inverse of the crystal's electronic permittivity, and is half way between at 0.4 Å. Where a band edge is made of d levels whose shell isn't full, DD-RSH-CAM's gap can be far too wide: by 1 to 3 eV in the monoxides from MnO to NiO (Liu et al., 2020, J. Phys.: Condens. Matter 32, 015502). In our tests it is 0.7 eV too wide in TiO₂, whose shell is empty, and in LiCoO₂, whose cobalt has no moment, it is 6.5 eV where HSE06 gives 4.2.", "Where Zr has a partly filled d or f shell, its levels are less sure, since its structures and spins come from semilocal functionals, and a hybrid too can misplace such a shell.", "Each charge's spin was chosen at a k-point that splits degenerate levels, and in PBEsol unless another came close there, so a higher one may be the true one. Only the nearest neighbours are listed, so longer bonds may be left out.", "The remaining notes are on the crystal's structure and ground state.", "The gap in r²SCAN is typically 20 to 30% too narrow, by our tests."], "caution": "Some of these results are doubtful; see the notes after them.", "structure": {"cell": {"a": 8.738, "c": 23.458}, "sites": [["Sr", "3a", 0, 0, 0], ["Zr", "6c", 0, 0, 0.1496], ["Zr", "6c", 0, 0, 0.3559], ["P", "18f", 0.0083, 0.2907, 0.7476], ["O", "18f", 0.0025, 0.1822, 0.0881], ["O", "18f", 0.0035, 0.8086, 0.1972], ["O", "18f", 0.0568, 0.2201, 0.4029], ["O", "18f", 0.0652, 0.2187, 0.6975]], "relaxed_in": "r²SCAN", "starting_structure": "a calculated one from the Materials Project"}, "values": {"host_band_gap_eV": 9.04, "stable_charges": [2, 1, 0, -1], "transition_levels": [{"charges": "+2/+1", "above_valence_band_eV": 4.61, "below_conduction_band_eV": 4.43}, {"charges": "+1/0", "above_valence_band_eV": 5.87, "below_conduction_band_eV": 3.17}, {"charges": "0/-1", "above_valence_band_eV": 7.87, "below_conduction_band_eV": 1.17}]}, "ground_state": {"method": "r²SCAN", "program": "our DFT code", "energy_above_hull_meV_per_atom": 0, "magnetic_order": "none"}, "notes_on_the_results": {"notes": ["As the Fermi level rises through the gap, the defect's charge goes from +2 to +1, then 0, then −1. (+2/+1) lies 4.61 eV above the valence-band top and 4.43 eV below the conduction-band bottom. (+1/0) lies 5.87 eV above the valence-band top and 3.17 eV below the conduction-band bottom. (0/−1) lies 7.87 eV above the valence-band top and 1.17 eV below the conduction-band bottom.", "Counting from the valence-band top, the study from r²SCAN's energies, in HSE06's gap of 6.4 eV, has (+2/+1) at 3.47 eV; (+1/0) at 4.28 eV; (0/−1) at 5.87 eV. That puts (+2/+1) 2.94 eV, (+1/0) 2.13 eV and (0/−1) 0.54 eV below HSE06's conduction-band bottom.", "At a charge of +2, it has 6 O at 2.12 to 2.29 Å, where Sr had 6 O at 2.60 Å (of which 2 O are now 3.05 to 3.63 Å away), and lies 1.0 Å off the site, and 2 O atoms have moved 0.6 to 0.7 Å towards the defect's site. At a charge of +1, with one unpaired electron and 97% of the atoms' spin on one Zr, it has 6 O at 2.21 to 2.45 Å, where Sr had 6 O at 2.60 Å. At a charge of 0, with two unpaired electrons and 94% of the atoms' spin on one Zr, it has 6 O at 2.39 to 2.53 Å, where Sr had 6 O at 2.60 Å. At a charge of −1, with one unpaired electron and 95% of the atoms' spin on two Zr, it has 6 O at 2.40 to 2.52 Å, where Sr had 6 O at 2.60 Å.", "At a charge of −1, DD-RSH-CAM leaves a force of 1.3 eV/Å, net of any in the perfect cell, on an atom, so that state might gain up to some tenths of an eV by relaxing.", "In the study in r²SCAN, the last electron at a charge of −1 is bound hardly more deeply, if at all, than one that traps itself in the perfect crystal, which gains 0.99 eV with its self-interaction avoided. So it may belong or pass to the host, and that charge may not be stable."], "on_the_method": {"known_error": "This sort of defect wasn't checked systematically, but donors' levels deeper than 0.1 eV were 0.4 eV from measured ones on average, and anion vacancies' 0.2 eV."}}, "run_times": {"this_property": ["Our DFT code, r²SCAN DFPT permittivity and Born charges with their ground state (35 atoms, 25 k-points, further k-points of its own for the field's response): 23 s on 16 vCPUs (AMD EPYC).", "Our DFT code, RPA@r²SCAN dielectric matrix at one q-point with its ground state (35 atoms, 1 k-point, 2,157 empty bands, 100 eV screening cutoff): 1.9 min on 16 vCPUs (Intel Xeon).", "Our DFT code, DD-RSH-CAM single point (35 atoms, 16 k-points): 2.8 min on 16 vCPUs (Intel Xeon).", "Our DFT code, DD-RSH-CAM's screened stand-in single point with band energies (35 atoms, 16 k-points, bands at 1 k-point): 3.3 min on 16 vCPUs (Intel Xeon).", "Our DFT code, r²SCAN single point (35 atoms, 25 k-points): 13 s on 4 vCPUs (AMD EPYC).", "Our DFT code, HSE06 single point with band energies (35 atoms, 16 k-points, bands at 1 k-point): 96 s on 16 vCPUs (AMD EPYC).", "Our DFT code, r²SCAN single point with band energies (35 atoms, 50 k-points, bands at 4 k-points): 13 s on 16 vCPUs (AMD EPYC).", "Our DFT code, r²SCAN DFPT Γ-point phonons, permittivity and Born charges with their ground state (35 atoms, 25 k-points, further k-points of its own for the field's response): 83 s on 16 vCPUs (AMD EPYC).", "pydefect, finite-size charge corrections, 19 runs: 2 to 5 s each on 4 vCPUs (AMD EPYC), summing to 62 s.", "Its runs, timed or not, include those on the perfect crystal, and the semilocal search for the defect's structures."]}}